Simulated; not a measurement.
{"title": "HCl replacing CH₃ on (*O)₃Si(CH₃), on α-cristobalite SiO₂(101) with 4.9 single silanols per nm²", "sort": "exchange of an end group", "process": "chemical etching, by neutral molecules or atoms in a vacuum, with no ions, light or solvent", "equation": "(*O)₃Si(CH₃) + HCl(g) → (*O)₃SiCl + CH₄(g)", "notation": "A star marks an atom that is bound to the rest of the solid, a dot a dangling bond, and (g) one molecule or atom in the gas.", "surface": "α-cristobalite SiO₂(101) with 4.9 single silanols per nm². On the reacting Si atom, CH₃ took the place of OH.", "molecules": ["HCl, hydrogen chloride"], "series": [{"series": "A molecule breaks one of a surface atom's bonds (the proton's relay: none; the surface: α-cristobalite SiO₂(101) with 4.9 single silanols per nm²; the site: 1; the bond: to CH₃; the atom's end groups: (CH₃); the atom's bonds to the solid: 3)", "what_changes": "the etchant", "here": "HCl"}, {"series": "A molecule breaks one of a surface atom's bonds (the etchant: HCl; the proton's relay: none; the surface: α-cristobalite SiO₂(101) with 4.9 single silanols per nm²; the site: 1; the atom's bonds to the solid: 3; the kind of bond: an end group's)", "what_changes": "the atom's end groups", "here": "(CH₃), bond to CH₃"}, {"series": "A molecule breaks one of a surface atom's bonds (the etchant: HCl; the proton's relay: none; the atom's end groups: (CH₃); the atom's bonds to the solid: 3; the kind of bond: an end group's)", "what_changes": "the surface and its site", "here": "α-cristobalite SiO₂(101) with 4.9 single silanols per nm²; site 1; (*O)₃Si(CH₃); bond to CH₃"}], "method": {"slab": "The slab was cut from the bulk crystal, with two sheets of tetrahedra. Its lowest layers are held at the bulk's places, and their cut bonds are capped with H. Its top was annealed with the learned potential PET-MAD-S 1.6, and r²SCAN+rVV10 then chose among several forms. For this record DFT relaxed all but the 40 held atoms of the slab's 114 (Si₃₂CH₁₈O₆₃), in a periodic cell of 12.86 by 12.86 Å at 99° (1.63 nm²) that is 25 Å high. The cell's sides and the held atoms' places were set beforehand, with our DFT code, another plane-wave PAW code.", "dft": "Plane-wave PAW DFT in VASP 6.6.1, with a cutoff of 500 eV, the Γ point alone, Gaussian smearing of 0.01 eV and a dipole correction. Each gas is one molecule in a box, at the same cutoff. The PAW datasets are VASP's C_GW_new, Cl_h, H_GW, O_GW_new and Si, whose projectors are applied in real space on slabs. Structures were converged on r²SCAN+rVV10's own forces, to 0.03 eV/Å unless a doubt says otherwise, by our optimiser, in which a learned potential only chooses the next point. Each energy is then a single point from a fresh start, with its total moment held at a whole number. Where a closed shell on a slab had orbitals that polarise easily, or a narrow gap, a start with opposed moments was tried too, and a triplet if that won, if the gap was narrow or, in r²SCAN+rVV10, if one atom had filled and empty levels close together. A molecule with a small gap was tried at other total moments. Other methods began from r²SCAN+rVV10's moments, and on a slab kept an open shell's total. The lowest state is given, and that search can miss a lower one. The values in HSE06-D3(BJ), rev-vdW-DF2 and RPBE are such single points on r²SCAN+rVV10's structures, and not those methods' own minima or saddles. RPBE has no dispersion term, so can put a state that dispersion binds, as it does a large adsorbed molecule, far too high. Short launches in RPBE start each run, seed its spins, and print the charges of r²SCAN+rVV10's orbitals, which they then hold still. Their energies and forces, of which VASP can warn, aren't used. HSE06's exact exchange is on VASP's coarser grid (PRECFOCK = Fast), which by an estimate puts about 1% of such cases off by 0.02 to 0.05 eV, or over 10% of a small value.", "search": "Paths were searched with the potential PET-MAD (PET-MAD-S 1.6, learned from r²SCAN without spin), with D3(BJ) added. From 1 choice of reacting atoms it relaxed 177 poses with the bonds half made, tried to climb from 6 of them to saddles, and drove the bonds from 16 other starts, and found 22 paths, repeats included. 3 of the lowest paths were then tried in DFT. The record gives one that runs downhill from the gas if there is one, and otherwise the lowest, preferring those without side reactions. Each saddle has a negative curvature in DFT, and was followed down on both sides. A lower path, or another reaction altogether, may exist. Any barrier between the gas and the path's start wasn't searched for in DFT. Beside those counts, a second search from 24 new starts, with another learned potential, offered DFT one further path. The lowest product was also sought by a second search, from new starts. DFT also relaxed an adsorbed form that an earlier search had met on this surface, for this step or another. That gave the adsorbed complex.", "clusters": "A value “on a cluster” is the slab's in HSE06-D3(BJ), plus the named method's less HSE06-D3(BJ)'s on CH7ClO3Si, which is cut from each structure around the reacting atoms, with H on its 3 cut bonds. A gas is its own cluster. Those runs are PySCF's, all-electron and scalar-relativistic (X2C), with density fitting and no counterpoise correction. The functionals are in x2c-TZVPPall with added diffuse functions, and the VV10 and rVV10 terms are evaluated on densities that were converged without them. CCSD(T) is on restricted Hartree–Fock orbitals in x2c-TZVPPall, with a frozen core, and without the empty natural orbitals that MP2 and HSE06 hardly fill. MP2 adds those orbitals and the step to x2c-QZVPPall with diffuse functions, without extrapolating. Whatever the cluster leaves out, such as most of a molecule's binding by dispersion, stays the hybrid's. As a test of the cut, the change from r²SCAN+rVV10 to HSE06-D3(BJ) in the barrier differs by 0.03 eV between cluster and slab, or 2% of that value. In six steps of deposition, ωB97M-V's values on a cluster lay a mean 0.07 eV (6%) from its values on the whole slab in our DFT code, mostly binding more, and 0.19 eV (25%) for one adsorption.", "zero_point_terms": "They are harmonic, from the vibrations of 10 atoms at and around the reacting bonds, with all the others held. DFT's are from central differences of 0.03 Å, which soften the turning of an X–H, so that a free H₂'s or HF's reads up to about 200i cm⁻¹. "}, "known_errors": ["Where 17 saddles from the same search were set against experiments, mostly for small molecules on silicon and metals, r²SCAN+rVV10's energy from the gas was off by 0.38 eV on average (70% of their mean size), and too low in 16. Against seven measured activation energies of eliminations from silanes, halodisilanes and germanes in the gas, r²SCAN+rVV10 with zero-point terms was off by 0.18 eV on average (8%), and missed our mark on the changes between like reactions (0.28 eV off, or about 100% of their mean size). On those molecules ωB97M-V (7%) and CCSD(T) (5%) met our marks. The highest step of one atom's removal didn't predict the measured activation energies of eight whole etches of Si and SiO₂, and missed our mark. Three of those, all by halogens or their atoms, had a stage for which no path to a stable product was found, and the other five were off by 0.8 eV on average (about 80%). These checks, and any counts of repeated searches, are from calculations in our DFT code, another code. The quickest 26 of 28 steps that were searched afresh in both codes had the same sort of outcome, though in one a search found only a part of the path. Their r²SCAN+rVV10 barriers and other energies differed by a mean 0.018 eV (under 2%), and by at most 0.05 eV but for two reaction energies (0.13 and 0.28 eV), whose searches probably found different products. The other 2 weren't compared.", "In a random 44 steps with a whole barrier, a harder search from another seed moved that by a mean 0.04 eV (3%), and lowered no highest saddle by over 0.05 eV, but in two it found only a barrier 0.3 or 0.5 eV (5 or 48%) higher. Of eight with a partial or stray path, it lowered one by 1.05 eV (75% of those barriers' mean). Of 11 with no barrier, it gave a saddle in one. ", "Energies are electronic ones, extrapolated to no smearing, with no zero-point, thermal or entropy terms and no spin–orbit coupling. They hold for this slab and coverage, and the slab's size wasn't varied for this case."], "reacting_bonds": {"mechanism_searched": "The reacting Si atom gains Cl, and the C atom from which it parts gains H.", "site_and_mechanism": "directly", "bonds_to_form": ["Si81–Cl115", "C111–H116"], "bonds_to_break": ["Cl115–H116", "Si81–C111"]}, "outcome": "One saddle was found on the path.", "values": [{"quantity": "barrier", "definition": "The energy of the saddle less that of the adsorbed complex. The path itself starts 0.17 eV above the latter, and no barrier between those two was calculated.", "eV": {"r²SCAN+rVV10": 2.02, "CCSD(T) on a cluster": 2.32, "HSE06-D3(BJ)": 2.11, "rev-vdW-DF2": 2.01, "RPBE": 2.21, "ωB97M-V on a cluster": 2.19}, "agreement": "The slab's 3 methods with dispersion span 0.10 eV, or 5% of r²SCAN+rVV10's value.", "zero_point_term_to_add_eV": {"r²SCAN+rVV10": 0.02}}, {"quantity": "saddle's energy from the gas", "definition": "The energy of the saddle less that of the reactants apart. It's negative where the saddle lies below the gas's level.", "eV": {"r²SCAN+rVV10": 1.54, "CCSD(T) on a cluster": 1.87, "HSE06-D3(BJ)": 1.64, "rev-vdW-DF2": 1.57, "RPBE": 2.1, "ωB97M-V on a cluster": 1.73}, "agreement": "The slab's 3 methods with dispersion agree on the sign, and span 0.10 eV, or 6% of r²SCAN+rVV10's value. RPBE, without dispersion, has the same sign as r²SCAN+rVV10.", "zero_point_term_to_add_eV": {"r²SCAN+rVV10": 0.08}}, {"quantity": "reverse barrier", "definition": "The energy of the saddle less that of the path's end.", "eV": {"r²SCAN+rVV10": 2.54, "CCSD(T) on a cluster": 2.87, "HSE06-D3(BJ)": 2.64, "rev-vdW-DF2": 2.49, "RPBE": 2.88, "ωB97M-V on a cluster": 2.73}, "agreement": "The slab's 3 methods with dispersion span 0.15 eV, or 6% of r²SCAN+rVV10's value.", "zero_point_term_to_add_eV": {"r²SCAN+rVV10": -0.02}}, {"quantity": "adsorption energy", "definition": "The energy of the adsorbed complex less that of the reactants apart. It's negative where the gas binds, before it reacts. Only places near the reacting sites were searched.", "eV": {"r²SCAN+rVV10": -0.48, "CCSD(T) on a cluster": -0.46, "HSE06-D3(BJ)": -0.47, "rev-vdW-DF2": -0.44, "RPBE": -0.11, "ωB97M-V on a cluster": -0.46}, "agreement": "The slab's 3 methods with dispersion agree on the sign, and span 0.04 eV, or 8% of r²SCAN+rVV10's value. RPBE, without dispersion, has the same sign as r²SCAN+rVV10.", "zero_point_term_to_add_eV": {"r²SCAN+rVV10": 0.05}}, {"quantity": "reaction energy", "definition": "The energy of the products apart less that of the reactants apart. It's negative where the step releases energy. The surface after was relaxed from this path's end, and may not be in its lowest form.", "eV": {"r²SCAN+rVV10": -0.87, "CCSD(T) on a cluster": -0.85, "HSE06-D3(BJ)": -0.85, "rev-vdW-DF2": -0.8, "RPBE": -0.85, "ωB97M-V on a cluster": -0.85}, "agreement": "The slab's 3 methods with dispersion agree on the sign, and span 0.07 eV, or 8% of r²SCAN+rVV10's value. RPBE, without dispersion, has the same sign as r²SCAN+rVV10.", "zero_point_term_to_add_eV": {"r²SCAN+rVV10": 0.07}}, {"quantity": "reaction energy to the lowest product found", "definition": "The same equation's energy, to the lowest product of a separate search over sites and conformers, which a learned potential proposed and DFT relaxed. No path to that product was calculated. This case's series take this value. Its route or site: directly. In it Si81 is bonded to O85, O78, O57 and Cl115; Cl115 is bonded to Si81.", "eV": {"r²SCAN+rVV10": -0.98, "HSE06-D3(BJ)": -0.94, "rev-vdW-DF2": -0.9, "RPBE": -0.91}, "agreement": "The slab's 3 methods with dispersion agree on the sign, and span 0.08 eV, or 8% of r²SCAN+rVV10's value. RPBE, without dispersion, has the same sign as r²SCAN+rVV10."}, {"quantity": "reaction energy before anything leaves", "definition": "The energy of the path's end less that of the reactants apart.", "eV": {"r²SCAN+rVV10": -1.0, "CCSD(T) on a cluster": -1.0, "HSE06-D3(BJ)": -1.0, "rev-vdW-DF2": -0.92, "RPBE": -0.77, "ωB97M-V on a cluster": -0.99}, "agreement": "The slab's 3 methods with dispersion agree on the sign, and span 0.08 eV, or 8% of r²SCAN+rVV10's value. RPBE, without dispersion, has the same sign as r²SCAN+rVV10.", "zero_point_term_to_add_eV": {"r²SCAN+rVV10": 0.09}}, {"quantity": "desorption energy of what leaves", "definition": "The energy of the products apart less that of the path's end. It includes the surface's relaxation afterwards, and no barrier to it was searched for.", "eV": {"r²SCAN+rVV10": 0.13, "CCSD(T) on a cluster": 0.15, "HSE06-D3(BJ)": 0.15, "rev-vdW-DF2": 0.13, "RPBE": -0.08, "ωB97M-V on a cluster": 0.15}, "agreement": "The slab's 3 methods with dispersion agree on the sign, and span 0.02 eV, or 15% of r²SCAN+rVV10's value. RPBE, without dispersion, has the opposite sign to r²SCAN+rVV10.", "zero_point_term_to_add_eV": {"r²SCAN+rVV10": -0.02}}], "rate_constants": {"about": "log₁₀ of rates in s⁻¹ over one saddle at one site, by harmonic transition-state theory. Each takes its method's energies, and r²SCAN+rVV10's quantum vibrations of the atoms that the zero-point terms cover, with those under 50 cm⁻¹ raised to that. The spread is that of the methods with dispersion. It isn't the whole error, since tunnelling, other paths, anharmonic motion and the other atoms' entropy are left out. None is given where a barrier is too low for the theory, or from a molecule that the method binds by under 3kT. They haven't been checked against measurements, and aren't rates of growth or etching.", "tables": [{"of": "From the gas over the saddle. It's for a free site and an ideal gas at 1 Torr, and holds while adsorbed molecules mostly desorb again. None is given where they would mostly fill the site.", "rates": [{"celsius": 25, "log10_per_second": {"r²SCAN+rVV10": -24.6, "CCSD(T) on a cluster": -30.0, "HSE06-D3(BJ)": -26.2, "rev-vdW-DF2": -24.9, "RPBE": -34.0, "ωB97M-V on a cluster": -27.8}, "spread_in_decades": 5.4}, {"celsius": 250, "log10_per_second": {"r²SCAN+rVV10": -12.8, "CCSD(T) on a cluster": -15.9, "HSE06-D3(BJ)": -13.7, "rev-vdW-DF2": -13.0, "RPBE": -18.2, "ωB97M-V on a cluster": -14.6}, "spread_in_decades": 3.1}, {"celsius": 600, "log10_per_second": {"r²SCAN+rVV10": -6.5, "CCSD(T) on a cluster": -8.3, "HSE06-D3(BJ)": -7.0, "rev-vdW-DF2": -6.6, "RPBE": -9.7, "ωB97M-V on a cluster": -7.5}, "spread_in_decades": 1.8}]}, {"of": "From the adsorbed complex over the saddle. The molecule can desorb instead, so this doesn't rank gases by how readily they react.", "rates": [{"celsius": 25, "log10_per_second": {"r²SCAN+rVV10": -22.2, "CCSD(T) on a cluster": -27.4, "HSE06-D3(BJ)": -23.7, "rev-vdW-DF2": -22.0, "RPBE": null, "ωB97M-V on a cluster": -25.1}, "spread_in_decades": 5.4}, {"celsius": 250, "log10_per_second": {"r²SCAN+rVV10": -7.3, "CCSD(T) on a cluster": -10.3, "HSE06-D3(BJ)": -8.2, "rev-vdW-DF2": -7.2, "RPBE": null, "ωB97M-V on a cluster": -9.0}, "spread_in_decades": 3.1}, {"celsius": 600, "log10_per_second": {"r²SCAN+rVV10": 0.6, "CCSD(T) on a cluster": -1.2, "HSE06-D3(BJ)": 0.1, "rev-vdW-DF2": 0.6, "RPBE": null, "ωB97M-V on a cluster": -0.4}, "spread_in_decades": 1.8}]}, {"of": "Backwards from the path's end over the saddle. The molecule can desorb instead, so this doesn't rank gases by how readily they react.", "rates": [{"celsius": 25, "log10_per_second": {"r²SCAN+rVV10": -31.9, "CCSD(T) on a cluster": -37.4, "HSE06-D3(BJ)": -33.4, "rev-vdW-DF2": -30.9, "RPBE": null, "ωB97M-V on a cluster": -35.0}, "spread_in_decades": 6.5}]}]}, "states": {"about": "All of these are r²SCAN+rVV10's, unless a key names another method. An atom's number is its place in the cell, and a bonded neighbour is any atom within about 1.3 times the sum of the covalent radii, which at a saddle can be a mere contact. Energies count from the surface before the step, with any arriving gas far away. An imaginary wavenumber is from DFT's curvature along a direction that the optimiser's model gave, so its size is roughly a lower limit. Stiff vibrations are the harmonic ones above 1300 cm⁻¹, of the atoms around the reacting bonds alone. A slab's gap and edges are those of the whole thin slab at its k-points, surface states and underside included, so they aren't the material's own. Where a molecule has no bound empty level, its LUMO is a state of its box. The dipole is the whole cell's, and is positive where its positive end is on top. Bader's charges are from VASP's smooth valence density, in basins that critic2 found, and in tests lay up to 0.23 e from those of our DFT code (about 6% of Si's, and 10% of H's). ", "in_order": [{"state": "the surface before the step", "is": "a minimum", "lengths_Å": {"Si81–C111": 1.83}, "stiff_vibrations_per_cm": [1432, 1442, 3028, 3111, 3119], "bonded_neighbours_Å": {"Si81": "O85 1.63, O78 1.63, O57 1.64, C111 1.83", "C111": "H113 1.09, H112 1.09, H114 1.09, Si81 1.83"}, "bader_charges_e": {"Si81": 3.14, "C111": -0.71}, "gap_eV": {"r²SCAN+rVV10": 6.63, "HSE06-D3(BJ)": 7.57}, "band_edges_from_the_vacuum_eV": {"r²SCAN+rVV10": {"highest_filled": -7.98, "lowest_empty": -1.35}, "HSE06-D3(BJ)": {"highest_filled": -8.83, "lowest_empty": -1.27}}, "dipole_e_Å": 0.15}, {"state": "the arriving gas", "is": "a molecule of HCl", "lengths_Å": {"Cl115–H116": 1.28}, "stiff_vibrations_per_cm": [2979], "bonded_neighbours_Å": {"Cl115": "H116 1.28", "H116": "Cl115 1.28"}, "bader_charges_e": {"Cl115": -0.3, "H116": 0.3}, "homo_lumo_gap_eV": {"r²SCAN+rVV10": 7.79, "HSE06-D3(BJ)": 8.3}}, {"state": "the adsorbed complex", "is": "a minimum off the path, the lowest that was found with the gas whole, which may lie at another site", "energy_eV": -0.48, "lengths_Å": {"Cl115–H116": 1.31, "H116–O97": 1.78, "Cl115–H102": 2.46}, "stiff_vibrations_per_cm": [1437, 1441, 2499, 3031, 3109, 3129], "bonded_neighbours_Å": {"O97": "H101 0.97, Si73 1.64", "H102": "O98 0.97", "Cl115": "H116 1.31", "H116": "Cl115 1.31"}, "bader_charges_e": {"O97": -1.48, "H102": 0.66, "Cl115": -0.4, "H116": 0.39, "sum over the atoms from the gas": -0.01}, "gap_eV": {"r²SCAN+rVV10": 6.69, "HSE06-D3(BJ)": 7.59}, "dipole_e_Å": -0.03}, {"state": "the path's start", "is": "a minimum", "energy_eV": -0.31, "lengths_Å": {"Si81–Cl115": 3.92, "C111–H116": 4.04, "Cl115–H116": 1.29, "Si81–C111": 1.83}}, {"state": "the saddle", "is": "a saddle", "energy_eV": 1.54, "lengths_Å": {"Si81–Cl115": 2.6, "C111–H116": 1.16, "Cl115–H116": 1.98, "Si81–C111": 2.25}, "angles_deg": {"H116–Cl115–Si81": 43, "C111–Si81–Cl115": 80, "Cl115–H116–C111": 175, "Si81–C111–H116": 52}, "imaginary_wavenumber_per_cm": 218, "stiff_vibrations_per_cm": [1352, 1444, 1573, 2197, 3041, 3141, 3204], "bonded_neighbours_Å": {"Si81": "O78 1.59, O85 1.60, O57 1.64, H116 1.78, C111 2.25, Cl115 2.60", "C111": "H112 1.09, H113 1.09, H114 1.10, H116 1.16, Si81 2.25", "Cl115": "Si81 2.60", "H116": "C111 1.16, Si81 1.78"}, "bader_charges_e": {"Si81": 3.16, "C111": -0.38, "Cl115": -0.71, "H116": 0.02}, "gap_eV": {"r²SCAN+rVV10": 5.19, "HSE06-D3(BJ)": 6.02}, "dipole_e_Å": -0.2}, {"state": "the path's end", "is": "a minimum", "energy_eV": -1.0, "lengths_Å": {"Si81–Cl115": 2.02, "C111–H116": 1.09, "Cl115–H116": 3.86, "Si81–C111": 5.89}, "bonded_neighbours_Å": {"Si81": "O85 1.61, O57 1.62, O78 1.62, Cl115 2.02", "C111": "H113 1.09, H116 1.09, H112 1.09, H114 1.09", "Cl115": "Si81 2.02", "H116": "C111 1.09"}, "bader_charges_e": {"Si81": 3.18, "C111": 0.0, "Cl115": -0.75, "H116": 0.04}, "gap_eV": {"r²SCAN+rVV10": 6.5, "HSE06-D3(BJ)": 7.47}, "dipole_e_Å": -0.06}, {"state": "the surface after the step", "is": "a minimum", "lengths_Å": {"Si81–Cl115": 2.02}, "bonded_neighbours_Å": {"Si81": "O85 1.61, O57 1.62, O78 1.62, Cl115 2.02", "Cl115": "Si81 2.02"}, "bader_charges_e": {"Si81": 3.18, "Cl115": -0.75}, "gap_eV": {"r²SCAN+rVV10": 6.51, "HSE06-D3(BJ)": 7.47}, "band_edges_from_the_vacuum_eV": {"r²SCAN+rVV10": {"highest_filled": -8.05, "lowest_empty": -1.54}, "HSE06-D3(BJ)": {"highest_filled": -8.91, "lowest_empty": -1.44}}, "dipole_e_Å": -0.04}, {"state": "the leaving gas", "is": "a molecule of CH₄", "lengths_Å": {"C111–H116": 1.09}, "bonded_neighbours_Å": {"C111": "H112 1.09, H113 1.09, H116 1.09, H114 1.09", "H116": "C111 1.09"}, "bader_charges_e": {"C111": 0.1, "H116": -0.04}, "homo_lumo_gap_eV": {"r²SCAN+rVV10": 9.69, "HSE06-D3(BJ)": 10.15}}]}, "structures": {"about": "Positions in Å of the reacting groups and the atoms that hold them, with the vacuum along +z. The minima and saddles are r²SCAN+rVV10's. The slab is periodic in its plane, so two bonded atoms may be printed a cell apart.", "the path's start": "O57 5.27 11.21 11.63; O78 3.69 13.12 12.44; Si81 5.05 12.30 12.83; O85 6.28 13.37 12.84; C111 4.90 11.50 14.47; H112 4.09 10.75 14.46; H113 5.83 10.99 14.73; H114 4.68 12.23 15.25; Cl115 4.27 15.19 15.37; H116 4.51 15.51 14.15", "the saddle": "O57 5.31 11.21 11.79; O78 3.64 13.01 12.36; Si81 5.05 12.44 12.85; O85 6.41 13.27 12.85; C111 4.95 10.86 14.45; H112 4.19 10.28 13.93; H113 5.97 10.56 14.23; H114 4.78 10.78 15.53; Cl115 4.42 13.93 14.89; H116 4.74 12.00 14.55", "the path's end": "O57 5.29 11.18 11.66; O78 3.73 13.13 12.42; Si81 5.08 12.32 12.78; O85 6.33 13.35 12.84; C111 2.08 8.26 15.81; H112 1.48 7.50 15.32; H113 3.14 8.06 15.63; H114 1.88 8.24 16.88; Cl115 4.86 11.50 14.62; H116 1.83 9.24 15.41"}, "run_times": ["relaxations with the learned potential PET-MAD and D3(BJ) (114 atoms): 119 s on 8 vCPUs (AMD EPYC).", "search for the step's paths with the learned potential PET-MAD and D3(BJ) (116 atoms): 3,464 s on 16 vCPUs (AMD EPYC).", "starts for a second search with the learned potential PET-MAD and D3(BJ) (116 atoms): 409 s on 8 vCPUs (AMD EPYC).", "searches for saddles and their ends with a learned potential, and not DFT (116 atoms): 79 s on one shared H100.", "single points on a second search's paths with the learned potential PET-MAD and D3(BJ) (116 atoms): 134 s on 4 vCPUs (AMD EPYC).", "search for the lowest product with the learned potential PET-MAD and D3(BJ) (116 atoms): 264 s on 16 vCPUs (Intel Xeon).", "first guesses at the step's saddles with the learned potential PET-MAD and D3(BJ) (116 atoms): 392 s on 16 vCPUs (AMD EPYC).", "relaxations with a learned potential, and not DFT (111 atoms): 21 s on one shared H100.", "checks of the proposed structures with the learned potential PET-MAD and D3(BJ) (116 atoms): 48 s on 8 vCPUs (AMD EPYC).", "single points of a molecule or a capped cluster in HSE06-D3(BJ), ωB97M-V, r²SCAN+rVV10, in a triple-zeta basis, in PySCF, 7 runs (2 to 13 atoms): 6 to 86 s each on 8 vCPUs (AMD EPYC, Intel Xeon).", "CCSD(T) of a molecule or a capped cluster in a triple-zeta basis, with MP2 in a quadruple-zeta one, in PySCF, 7 runs (2 to 13 atoms): 7 to 161 s each on 8 vCPUs (AMD EPYC, Intel Xeon)."]}